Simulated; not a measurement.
{"formula": "CeCr2IO8", "space_group": "Cmmm", "property": "electric field gradients and quadrupole couplings", "method": {"name": "r²SCAN", "program": "dft", "known_error": "In our tests on 74 crystals, none a known magnet or with a U, 83 quadrupole couplings lay typically 10% from the measured ones, but small ones can be far off, and in four salts with nearly degenerate d orbitals Fe's Mössbauer splittings were mostly 1.6 to 3 times too large."}, "notes": ["The gradients are for atoms at rest. Vzz is the tensor's principal value of largest size. A coupling is the size of eQVzz/h, for the isotope's tabulated quadrupole moment Q (Stone, IAEA, INDC(NDS)-0833, 2021). A site's number counts its element's sites in the structure's order.", "Spin–orbit coupling is left out, which can move the gradients at and beside Ce and I. In our tests it moved some heavy elements' by next to nothing, and Bi's in Bi₂Se₃ by over half.", "The gradients are those of the magnetic state, whose order, uneven filling of the orbitals or slight distortion can give a site a gradient or an asymmetry that the structure's symmetry forbids. Where it makes a site's atoms differ, the largest is given. An NQR line leaves out the hyperfine field of that order, which would split it.", "The remaining notes are on the crystal's structure and ground state.", "r²SCAN leaves the 4f electron of trivalent Ce at the Fermi level, which can make an insulator a metal. A partly filled 4f shell has several states in r²SCAN, and a calculation can end in one that is up to 0.1 eV per atom above the lowest.", "Without a U, r²SCAN can turn an insulating oxide or halide with moments into a metal.", "r²SCAN can give a metal moments that are too large, or that the real one lacks, and can choose the wrong order."], "caution": "Some of these results are doubtful; see the notes after them.", "values": {"sites": {"Ce": {"Vzz_1e21_V_per_m2": null}, "Cr": {"Vzz_1e21_V_per_m2": 3.18, "asymmetry": 0.77, "isotope": "53Cr", "quadrupole_coupling_size_MHz": 11.5, "highest_NQR_line_MHz": 6.32}, "I": {"Vzz_1e21_V_per_m2": 9.74, "asymmetry": 0.33, "Vzz_axis": "along c", "isotope": "127I", "quadrupole_coupling_size_MHz": 162, "highest_NQR_line_MHz": 47.6}, "O1": {"Vzz_1e21_V_per_m2": 4.72, "asymmetry": 0.68, "isotope": "17O", "quadrupole_coupling_size_MHz": 2.92, "highest_NQR_line_MHz": 0.815}, "O2": {"Vzz_1e21_V_per_m2": 13.5, "asymmetry": 0.9, "isotope": "17O", "quadrupole_coupling_size_MHz": 8.36, "highest_NQR_line_MHz": 2.25}, "O3": {"Vzz_1e21_V_per_m2": 12.3, "asymmetry": 0.34, "isotope": "17O", "quadrupole_coupling_size_MHz": 7.61, "highest_NQR_line_MHz": 2.23}}}, "structure": {"cell": {"a": 6.591, "b": 6.571, "c": 6.601}, "sites": [["Ce", "2a", 0, 0, 0], ["Cr", "4l", 0, 0.5, 0.2549], ["I", "2d", 0, 0, 0.5], ["O", "4g", 0.3244, 0, 0], ["O", "4h", 0.308, 0, 0.5], ["O", "8n", 0, 0.2021, 0.2769]], "relaxed_in": "r²SCAN", "starting_structure": "a calculated one from the Alexandria database"}, "ground_state": {"method": "r²SCAN", "program": "dft", "energy_above_hull_meV_per_atom": 244, "magnetic_order": "antiferromagnetic", "kind_of_order_is_decided_in_this_method": false}, "notes_on_the_results": {"notes": ["In 10²¹ V/m², Vzz comes out as +27.3 (asymmetry 0.16) at Ce. That isn't given as a value, since the f shell may be partly filled, and this calculation can't be relied on for which of its orbitals are filled.", "By Löwdin's projections, I's p orbital along the axis of Vzz holds 0.80 electrons, and the two across it 0.87 each on average. These counts move charge from anions to cations, so they compare only between sites with like neighbours, and to about 0.03 electron. In our tests an imbalance of under 0.2 electron followed the gradient poorly.", "At Cr, O1, O2 and O3, a coarser mesh of k-points may change the gradient by up to a quarter, or by 0.04 × 10²¹ V/m² where it is small.", "Where the asymmetry is near 1, Vzz's sign and axis say little.", "The remaining notes are on the crystal's structure and ground state.", "The magnetic order is undecided, since the lowest states are too close to rank with confidence.", "The ground state's Fermi level lies about 0.6 eV below a gap of about 0.6 eV, with 2 holes between them for every 24 atoms."]}, "run_times": {"this_property": ["r²SCAN single point with electric field gradients, 2 runs (24 atoms, spin-polarised): 62 s (324 k-points) and 2.1 min (726 k-points) on 16 vCPUs (Intel Xeon).", "r²SCAN single point (24 atoms, 384 k-points, spin-polarised): 95 s on 16 vCPUs (Intel Xeon).", "Together these used 75 vCPU-minutes."]}}